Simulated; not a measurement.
{"formula": "CuSnSb", "space_group": "F-43m", "property": "relaxed structure and formation energy", "method": {"name": "r²SCAN", "program": "dft", "known_error": "On compounds other than oxides and halides in our tests, it missed measured formation enthalpies by 0.06 eV per atom and volumes by 1.6% on average. Its competing phases and elements may have used any of our builds. Put on one zero, their energies agreed within 0.13 meV per atom in nine of ten, but about one magnetic run in fifty ended in another state."}, "notes": ["A learned potential took the relaxation's first steps, and DFT finished it. No distortion of lower symmetry was looked for, except any that an order of spins or orbitals brings, so the crystal may be unstable against one.", "The values with spin–orbit coupling rest on a further run, with no atom moved. All the others leave it out.", "The hull is built from a list of measured and predicted phases of these elements, in the same method. Most of those were relaxed by a learned potential and then loosely by DFT, which in a few left the potential's cell as it was.", "In our tests the cohesive energies of 22 transition metals missed by 0.4 eV per atom on average, and a compound carries its elements' errors in proportion.", "The states at the Fermi level are averaged over about 0.1 eV.", "The formation energy is relative to fcc Cu, grey Sn and rhombohedral Sb.", "Our list of phases has no other structure of this formula, so none was compared.", "r²SCAN puts grey tin, the reference for Sn, about 0.1 eV per atom too far below white tin, the metal (against the real difference in Mehl et al., arXiv:2010.07168). So a metal's formation energy can be about 0.1 eV too high for each Sn atom, as our fit to measured intermetallics also finds, with a wide scatter. That changes its energy above the hull only where elemental Sn is a competing phase."], "structure": {"cell": {"a": 6.516}, "sites": [["Cu", "4a", 0, 0, 0], ["Sn", "4c", 0.25, 0.25, 0.25], ["Sb", "4d", 0.75, 0.75, 0.75]], "relaxed_in": "r²SCAN", "before_relaxation": {"source": "a calculated one from the Alexandria database", "space_group": "F-43m", "cell": {"a": 6.566}, "sites": [["Cu", "4a", 0, 0, 0], ["Sn", "4c", 0.25, 0.25, 0.25], ["Sb", "4d", 0.75, 0.75, 0.75]]}}, "values": {"formation_energy_eV_per_atom": 0.122, "energy_above_hull_meV_per_atom": 134, "cohesive_energy_eV_per_atom": 3.11, "band_gap_eV": 0.0, "states_at_fermi_level_per_eV_per_atom": 0.17, "unenhanced_sommerfeld_coefficient_mJ_per_K2_per_mol_of_atoms": 0.4, "density_g_per_cm3": 7.3, "volume_Å3_per_atom": 23.05, "magnetic_order": "none", "formation_energy_with_spin_orbit_eV_per_atom": 0.126, "band_gap_with_spin_orbit_eV": 0.0, "states_at_fermi_level_with_spin_orbit_per_eV_per_atom": 0.18, "dimensions_of_bonding": 3, "is_polar": false, "nearest_neighbours_Å": {"Cu–Sb": 2.82, "Cu–Sn": 2.82}, "neighbours": {"Cu": "4 Sn at 2.82 Å and 4 Sb at 2.82 Å", "Sn": "4 Cu at 2.82 Å and 6 Sb at 3.26 Å", "Sb": "4 Cu at 2.82 Å and 6 Sn at 3.26 Å"}, "lowest_mixture_of_other_formulas": [{"formula": "SnSb", "space_group": "C2/m", "share_of_atoms": 0.667, "formation_energy_eV_per_atom": -0.019, "structure_is_by_analogy": true}, {"formula": "Cu", "share_of_atoms": 0.333}], "energy_above_that_mixture_meV_per_atom": 134}, "notes_on_the_results": {"notes": ["No lower state came from starting with parallel spins.", "It has no gap, as the valence and conduction bands overlap, by at least 0.24 eV.", "With spin–orbit coupling it has no gap, as the valence and conduction bands overlap by at least 0.24 eV. Without it there is none, as they overlap by at least 0.24 eV. The two overlaps come from different k-points, so a change in them needn't all be the coupling's."]}, "run_times": {"relaxation_and_ground_state": ["The learned potential PET-MAD, first guess at the structure, which DFT may not use (3 atoms): 13 s on 4 vCPUs (AMD EPYC).", "r²SCAN single point, 5 runs (3 atoms): from 5 s (8×8×8 k-mesh, light settings) to 7 s (8×8×8 k-mesh, spin-polarised, light settings) on 4 vCPUs (AMD EPYC), summing to 32 s.", "r²SCAN relaxation, 2 runs (3 atoms, 4 steps): 8 s (7×7×7 k-mesh) and 16 s (15×15×15 k-mesh) on 4 vCPUs (AMD EPYC).", "r²SCAN single point with band energies, 4 runs (3 atoms, 9×9×9 k-mesh): from 6 s (bands at 8 k-points) to 10 s (bands at 335 k-points) on 4 vCPUs (AMD EPYC), summing to 30 s.", "r²SCAN single point with density of states (3 atoms, 2,000 k-points): 11 s on 4 vCPUs (AMD EPYC).", "r²SCAN+SOC single point with density of states (3 atoms, 2,000 k-points): 9 s on 16 vCPUs (Intel Xeon).", "r²SCAN+SOC single point with band energies (3 atoms, 2,000 k-points, bands at 10 k-points): 17 s on 4 vCPUs (AMD EPYC).", "Together these used 11 vCPU-minutes."]}}